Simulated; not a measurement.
{"formula": "Ca2B8O13(OH)2", "space_group": "P-1", "property": "refractive index and optical absorption", "method": {"name": "r²SCAN by independent particles, moved to HSE06's gap, without excitons, local fields, phonons or spin–orbit coupling", "program": "dft", "known_error": "In our tests on 54 crystals with direct gaps over 1.2 eV, it missed the refractive index measured below the gap by 3% on average, while Abbe numbers were about a quarter too high, and absorption near the edge was often only half the measured."}, "notes": ["The onsets share the error of HSE06's gap. In our tests on 19 crystals other than halides to which it gave over 6 eV, HSE06 missed the measured gap, mostly an edge of absorption, by 0.65 eV on average, and was usually too narrow.", "The remaining notes are on the crystal's structure and ground state.", "The gap in r²SCAN is typically 20 to 30% too narrow, by our tests."], "values": {"refractive_index_at_long_wavelengths": 1.59, "electronic_permittivity": 2.52, "refractive_index_at_589_nm": 1.6, "refractive_index_at_589_nm_by_polarisation": {"at 9° from c": 1.57, "nearly perpendicular to the ac plane": 1.6, "nearly perpendicular to the bc plane": 1.62}, "birefringence_at_long_wavelengths": 0.049, "birefringence_at_589_nm": 0.05, "abbe_number": 86, "onset_of_direct_absorption_at_1_per_μm_eV": 8.01, "onset_above_band_gap_eV": 0.58, "onset_of_direct_absorption_at_10_per_μm_eV": 8.94, "direct_absorption_at_589_nm_per_μm": 0, "efficiency_of_an_ideal_solar_cell_0.5_μm_thick_by_direct_absorption_percent": 0.0}, "structure": {"cell": {"a": 6.419, "b": 9.333, "c": 10.029, "alpha": 116.96, "beta": 90.79, "gamma": 99.08}, "sites": [["Ca", "2i", 0.0137, 0.176, 0.2196], ["Ca", "2i", 0.3262, 0.1833, 0.6699], ["H", "2i", 0.3265, 0.1421, 1.0036], ["H", "2i", 0.3393, 0.3616, 0.9911], ["B", "2i", 0.0682, 0.1921, 0.9218], ["B", "2i", 0.0811, 0.4036, 0.6272], ["B", "2i", 0.2286, 0.8278, 0.472], ["B", "2i", 0.247, 0.9411, 0.2798], ["B", "2i", 0.2653, 0.532, 0.3437], ["B", "2i", 0.2887, 0.7395, 0.0212], ["B", "2i", 0.4206, 0.6097, 0.7604], ["B", "2i", 0.4399, 0.8419, 0.6886], ["O", "2i", 0.0015, 0.2398, 0.5529], ["O", "2i", 0.0262, 0.9179, 0.2297], ["O", "2i", 0.0496, 0.4846, 0.3495], ["O", "2i", 0.0926, 0.7464, 0.9722], ["O", "2i", 0.1767, 0.0957, 0.9798], ["O", "2i", 0.2202, 0.3207, 0.9146], ["O", "2i", 0.2795, 0.9533, 0.4274], ["O", "2i", 0.2879, 0.4469, 0.6781], ["O", "2i", 0.2991, 0.908, 0.6356], ["O", "2i", 0.3387, 0.7236, 0.721], ["O", "2i", 0.3479, 0.1022, 0.2863], ["O", "2i", 0.3504, 0.6926, 0.3938], ["O", "2i", 0.3555, 0.8119, 0.1718], ["O", "2i", 0.3626, 0.4024, 0.2808], ["O", "2i", 0.4313, 0.6687, 0.923]], "relaxed_in": "r²SCAN", "starting_structure": "a measured one from the Crystallography Open Database"}, "ground_state": {"method": "r²SCAN", "program": "dft", "energy_above_hull_meV_per_atom": 0, "magnetic_order": "none"}, "notes_on_the_results": {"notes": ["Every transition is moved up by 1.24 eV, which makes the least direct gap 7.54 eV, as in HSE06. The band gap in HSE06 is 7.44 eV, and without phonons nothing is absorbed between the two.", "The transition across r²SCAN's least direct gap, at Γ, is weak: its Kane energy 2|p|²/m is 0.09 eV, as a mean over polarisations. The first transition at that point whose mean Kane energy is 1 eV or more lies 1.33 eV higher.", "Direct absorption that is under 1 per μm, but can still matter in a thick piece, begins at the least direct gap of 7.54 eV.", "Some polarisation reaches 1 per μm at 7.81 eV, and at 8.17 eV all of them do, a spread of 0.36 eV. The first polarisation lies at 32° from b and the last at 44° from a, 88° apart.", "Up to 15 eV, the mean ε₂, smoothed by 0.1 eV, has a peak of 2.7 at 10.6 eV."]}, "run_times": {"this_property": ["HSE06 single point with band energies (54 atoms, 12 k-points, bands at 7 k-points): 37 s on 16 vCPUs (AMD EPYC).", "r²SCAN single point with independent-particle optics (54 atoms, 36 k-points, 18-point k-mesh for the optics, 293 bands, k·p interpolation between the k-points): 61 s on 16 vCPUs (AMD EPYC).", "r²SCAN single point with independent-particle optics (54 atoms, 36 k-points, 1 k-point for the optics, 114 empty bands): 34 s on 16 vCPUs (AMD EPYC).", "Together these used 35 vCPU-minutes."]}}